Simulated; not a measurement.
{"formula": "Sr2CoTaO6", "space_group": "Fm-3m", "property": "point defect", "of": {"defect": "Li on Sr's site"}, "method": {"name": "HSE06 supercell at one k-point, with the atoms held where r²SCAN left them after a search in PBEsol, and corrected for its size", "program": "VASP 6.6.1, with our DFT code for the band gap and the permittivities, and pydefect 0.10.1 for the correction"}, "notes": ["Charges from +1 to −1 were calculated, in a supercell of 60 atoms whose images lie 9.5 Å apart. There, at one mean-value k-point, away from Γ, VASP relaxed nine defect structures with PBEsol, and then, with r²SCAN, the best at each charge that the defect held. A relaxation stops, often at its first step in the second functional, once it is predicted to gain under 4 meV more in the first or 8 meV in the second, and that gain is counted. One that runs out of steps may have up to 50 meV left. The size correction (after Kumagai and Oba) uses a static permittivity of 21.", "Only the nearest neighbours are listed, so longer bonds may be left out. The host's Co may turn high-spin beside a defect, which wasn't sought, so lower states may have been missed.", "HSE06 may make the gap of a non-magnetic compound of Co far too wide, as it does pyrite's by over 1 eV, so levels may lie nearer one edge or both than is given.", "The remaining notes are on the crystal's structure and ground state.", "The gap in r²SCAN is typically 20 to 30% too narrow, by our tests."], "caution": "Some of these results are doubtful; see the notes after them.", "values": {"host_band_gap_eV": 3.98, "stable_charges": null, "transition_levels": [{"charges": "0/-1", "above_valence_band_eV": null, "below_conduction_band_eV": null}]}, "structure": {"cell": {"a": 7.765}, "sites": [["Sr", "8c", 0.25, 0.25, 0.25], ["Co", "4a", 0, 0, 0], ["Ta", "4b", 0.5, 0.5, 0.5], ["O", "24e", 0.2461, 0, 0]], "relaxed_in": "r²SCAN", "starting_structure": "a calculated one from the Open Quantum Materials Database"}, "ground_state": {"method": "r²SCAN", "program": "our DFT code", "energy_above_hull_meV_per_atom": 0, "magnetic_order": "none"}, "notes_on_the_results": {"notes": ["VASP then ran HSE06 on two of the defect's structures and on the perfect cell, with the atoms held. Those are the states that were stable in r²SCAN or might become so, and the hybrid hasn't tested any other charge. The valence-band top is the perfect cell's highest level, moved by r²SCAN's step from its k-point to the true top, and the gap of 4.0 eV is HSE06's by our DFT code. These values leave out spin–orbit coupling, which narrows the ground state's gap by 0.03 eV.", "The study in r²SCAN has these doubts. A hole traps itself beside it by 0.41 eV, and in the perfect crystal by 0.30 eV, so the defect hardly binds it, and the energy and levels at a charge of 0 aren't counted. The hybrid ran only on its structures, so a level beside a charge of 0 isn't settled here either.", "As the Fermi level rises through the gap, the defect's charge seems to go from 0 to −1. (0/−1) isn't settled, and came out 0.78 eV above the valence-band top and 3.20 eV below the conduction-band bottom. No positive state was found to be stable in the gap (but no starting structure put a second hole into the first one's distortion).", "Counting from the valence-band top, the study from r²SCAN's energies, in the same gap, has (0/−1) at 0.41 eV. That study's energy at a charge of 0 isn't plain r²SCAN's, whose self-interaction tends to spread a carrier. The trapped hole's energy is taken from its orbital, as calculated in the same structure without that carrier. Not all of that study's levels are settled.", "At a charge of −1, it has 8 O at 2.20 to 2.95 Å, where Sr had 12 O at 2.75 Å (of which 4 O are now 3.40 to 3.43 Å away), and lies 0.8 Å off the site. At a charge of 0, with one unpaired electron and 86% of the atoms' spin on one Co, it has 8 O at 2.19 to 2.93 Å, where Sr had 12 O at 2.75 Å (of which 4 O are now 3.40 to 3.43 Å away), and lies 0.8 Å off the site.", "With self-interaction taken out, the study in r²SCAN traps a hole 0.41 eV from the valence-band top, at a charge of 0. Methods can differ by half an eV or more on such a carrier, even on one structure."], "on_the_method": {"known_error": "Only two deep acceptors' levels were checked, which were 0.06 and 0.13 eV deeper than measured."}}, "run_times": {"this_property": ["Our DFT code, r²SCAN single point (10 atoms, 5×5×5 k-mesh): 5 s on 4 vCPUs (AMD EPYC).", "Our DFT code, HSE06 single point with band energies (10 atoms, 5×5×5 k-mesh, bands at 1 k-point): 11 s on 16 vCPUs (AMD EPYC).", "Our DFT code, r²SCAN single point with band energies (10 atoms, 6×6×6 k-mesh, bands at 4 k-points): 6 s on 4 vCPUs (AMD EPYC).", "Our DFT code, r²SCAN DFPT Γ-point phonons, permittivity and Born charges with their ground state (10 atoms, 5×5×5 k-mesh, further k-points of its own for the field's response): 27 s on 16 vCPUs (AMD EPYC).", "pydefect, finite-size charge corrections, 17 runs: 2 to 4 s each on 4 vCPUs (AMD EPYC), summing to 53 s.", "Its runs, timed or not, include those on the perfect crystal, and the semilocal search for the defect's structures."]}}